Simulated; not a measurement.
{"formula": "KLaFe(CN)6", "space_group": "P-31c", "property": "surface energy and band edges", "of": {"face": "(1 0 -1 1)", "terminations": ["N, with C at 1.00 Å, N at 1.35 Å, N (out of CN) at 1.61 Å, C at 1.84 Å, C at 2.00 Å, K at 2.14 Å, FeN (out of FeN2) at 2.58 Å and K at 3.06 Å beneath it as cut", "N (out of FeN2), with C (out of CN) at 1.09 Å, N at 1.77 Å, CN at 2.21 Å, La at 2.35 Å, C at 2.45 Å and Fe at 2.81 Å beneath it as cut"]}, "method": {"name": "r²SCAN on a slab", "program": "dft"}, "notes": ["The cut isn't flat, but goes round some atoms.", "The cut breaks 5.1 K–N (2.88 Å) and 5.1 La–N (2.52 Å) bonds per nm², for the two new faces together.", "The slab's two sides differ, so its energy and stress are their means, and any pair of numbers is in the order of the terminations.", "The slab is bare and stoichiometric. A learned potential (PET-OMat) chose its cut.", "The remaining notes are on the crystal's structure and ground state.", "The gap in r²SCAN is typically 20 to 30% too narrow, by our tests."], "caution": "Some of these results are doubtful; see the notes after them.", "structure": {"cell": {"a": 7.164, "c": 12.322}, "sites": [["K", "2c", "1/3", "2/3", 0.25], ["La", "2d", "2/3", "1/3", 0.25], ["Fe", "2b", 0, 0, 0], ["C", "12i", 0.0225, 0.2246, 0.5871], ["N", "12i", 0.038, 0.3666, 0.6411]], "relaxed_in": "r²SCAN", "starting_structure": "a measured one from the Crystallography Open Database", "slab": {"atoms": 90, "thickness_A": 16.6, "surface_cell": {"a": 7.16, "b": 14.25, "gamma": 75.4}}}, "values": {"mean_surface_energy_J_per_m2": null, "ionisation_energy_eV": null, "electron_affinity_eV": null}, "ground_state": {"method": "r²SCAN", "program": "dft", "energy_above_hull_meV_per_atom": 131, "magnetic_order": "none"}, "notes_on_the_results": {"notes": ["As cut, the slab has an electric field inside, from a polar cut or from charge that passes between its sides, and it wasn't relaxed. Another termination of this face needn't have one. Such a field tilts a slab's levels, and makes its energy depend on its thickness. So its figures are unreliable, and none is given as a value."], "on_the_method": {"known_error": "None applies, since it gives no value."}}, "run_times": {"this_property": ["The learned potential PET-OMat, first guess at the structure, which DFT may not use (30 atoms): 12 s on 4 vCPUs (AMD EPYC).", "The learned potential PET-OMat, screening and relaxations of candidate slabs, 4 runs: from 3.6 min (at most 128 atoms, 1 face) to 16 min (at most 128 atoms, 12 faces) on 16 vCPUs, summing to 35 min.", "r²SCAN relaxation in a fixed cell, 6 runs (cell with vacuum): from 34 s (60 atoms, 6 k-points, 7 steps) to 3.8 min (180 atoms, 4 k-points, 8 steps) on 16 vCPUs (AMD EPYC), summing to 11 min.", "r²SCAN single point, 12 runs: from 16 s (60 atoms, 20 k-points) to 4.2 min (90 atoms, 32 k-points, cell with vacuum) on 16 vCPUs (AMD EPYC), summing to 13 min.", "r²SCAN single point, 4 runs: from 24 s (30 atoms, 30 k-points) to 35 s (60 atoms, 2 k-points, cell with vacuum) on 4 vCPUs (AMD EPYC), summing to 1.9 min.", "r²SCAN single point with band energies, 3 runs (cell with vacuum): from 44 s (90 atoms, 6 k-points, bands at 17 k-points) to 3.5 min (180 atoms, 4 k-points, bands at 14 k-points) on 16 vCPUs, summing to 6.0 min.", "r²SCAN single point with band energies, 2 runs (30 atoms, bands at 1 k-point): 12 s (12 k-points) and 14 s (18 k-points) on 4 vCPUs (AMD EPYC).", "HSE06 single point with band energies (30 atoms, 12 k-points, bands at 1 k-point): 18 s on 16 vCPUs (AMD EPYC).", "HSE06 single point, 3 runs (cell with vacuum): from 42 s (60 atoms, 2 k-points) to 1.7 min (120 atoms, 1 k-point) on 16 vCPUs (AMD EPYC), summing to 4.1 min.", "Together these used 19 vCPU-hours.", "These runs were for 4 cuts of its faces together."]}}